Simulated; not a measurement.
{"formula": "Sc2Mn5B4", "space_group": "Fmmm", "property": "electric field gradients and quadrupole couplings", "method": {"name": "r²SCAN", "program": "dft", "known_error": "In our tests on 74 crystals, none a known magnet or with a U, 83 quadrupole couplings lay typically 10% from the measured ones, but small ones can be far off, and in four salts with nearly degenerate d orbitals Fe's Mössbauer splittings were mostly 1.6 to 3 times too large."}, "notes": ["The gradients are for atoms at rest. Vzz is the tensor's principal value of largest size. A coupling is the size of eQVzz/h, for the isotope's tabulated quadrupole moment Q (Stone, IAEA, INDC(NDS)-0833, 2021). A site's number counts its element's sites in the structure's order.", "The gradients are those of the magnetic state, whose order, uneven filling of the orbitals or slight distortion can give a site a gradient or an asymmetry that the structure's symmetry forbids. Where it makes a site's atoms differ, the largest is given. An NQR line leaves out the hyperfine field of that order, which would split it.", "The remaining notes are on the crystal's structure and ground state.", "r²SCAN can give a metal moments that are too large, or that the real one lacks, and can choose the wrong order."], "caution": "Some of these results are doubtful; see the notes after them.", "values": {"sites": {"Sc": {"Vzz_1e21_V_per_m2": -1.79, "asymmetry": 0.46, "isotope": "45Sc", "quadrupole_coupling_size_MHz": 9.51, "highest_NQR_line_MHz": 1.99}, "Mn1": {"Vzz_1e21_V_per_m2": 9.37, "asymmetry": 0.05, "isotope": "55Mn", "quadrupole_coupling_size_MHz": 74.7, "highest_NQR_line_MHz": 22.4}, "Mn2": {"Vzz_1e21_V_per_m2": 4.95, "asymmetry": 0.56, "isotope": "55Mn", "quadrupole_coupling_size_MHz": 39.5, "highest_NQR_line_MHz": 11.2}, "Mn3": {"Vzz_1e21_V_per_m2": -4.98, "asymmetry": 0.63, "isotope": "55Mn", "quadrupole_coupling_size_MHz": 39.7, "highest_NQR_line_MHz": 11.2}, "B": {"Vzz_1e21_V_per_m2": 1.15, "asymmetry": 0.87, "Vzz_axis": "at 79° to its shortest bond (to Mn)", "isotope": "11B", "quadrupole_coupling_size_MHz": 1.12, "highest_NQR_line_MHz": 0.629}}}, "structure": {"cell": {"a": 4.978, "b": 9.326, "c": 10.864}, "sites": [["Sc", "8i", 0, 0, 0.3546], ["Mn", "4a", 0, 0, 0], ["Mn", "8e", 0.25, 0.25, 0], ["Mn", "8f", 0.25, 0.25, 0.25], ["B", "16m", 0, 0.1404, 0.1396]], "relaxed_in": "r²SCAN", "starting_structure": "a guess, made by putting other elements into a known structure and scaling its cell"}, "ground_state": {"method": "r²SCAN", "program": "dft", "energy_above_hull_meV_per_atom": 169, "magnetic_order": "ferromagnetic"}, "notes_on_the_results": {"notes": ["By Löwdin's projections, B's p orbital along the axis of Vzz holds 0.87 electrons, and the two across it 0.99 each on average. These counts move charge from anions to cations, so they compare only between sites with like neighbours, and to about 0.03 electron. In our tests an imbalance of under 0.2 electron followed the gradient poorly.", "At Sc, Mn1, Mn2 and Mn3, a coarser mesh of k-points may change the gradient by up to a quarter, or by 0.04 × 10²¹ V/m² where it is small.", "Where the asymmetry is near 1, Vzz's sign and axis say little."]}, "run_times": {"this_property": ["r²SCAN single point with electric field gradients, 2 runs (11 atoms, spin-polarised): 29 s (720 k-points) and 44 s (1,620 k-points) on 16 vCPUs (AMD EPYC).", "r²SCAN single point (11 atoms, 720 k-points, spin-polarised): 32 s on 16 vCPUs (AMD EPYC).", "Together these used 28 vCPU-minutes."]}}